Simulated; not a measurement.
{"formula": "HfRu4Ga3", "space_group": "Pmmm", "property": "Mössbauer parameters", "of": {"nucleus": "99Ru"}, "method": {"name": "r²SCAN", "program": "dft", "known_error": "In our tests its isomer shifts missed 11 measured ones by 0.06 mm/s on average, of a range of 1.9."}, "notes": ["The parameters are for atoms at rest. Velocities are for the γ ray of 89.4 keV. The coupling is eQVzz, for the excited level's tabulated quadrupole moment Q of +231 mb (Stone, IAEA, INDC(NDS)-0833, 2021). A site's number counts its element's sites in the structure's order.", "The isomer shift is against Ru metal, from the density at the nucleus by a straight line that is fitted to the measured shifts of 11 sites. Four of those are complex ions, which we calculated in salts of our own choice. We haven't compared this nucleus's calculated couplings with measured ones.", "Spin–orbit coupling is left out, which can move the gradients at and beside Hf. In our tests it moved some heavy elements' by next to nothing, and Bi's in Bi₂Se₃ by over half.", "Where the asymmetry is near 1, the signs and Vzz's axis say little."], "values": {"sites": {"Ru1": {"isomer_shift_mm_per_s": -0.35, "quadrupole_coupling_mm_per_s": -0.45, "Vzz_1e21_V_per_m2": -5.86, "asymmetry": 0.85, "Vzz_axis": "along c"}, "Ru2": {"isomer_shift_mm_per_s": -0.61, "quadrupole_coupling_mm_per_s": -0.12, "Vzz_1e21_V_per_m2": -1.59, "asymmetry": 0.91, "Vzz_axis": "along b"}, "Ru3": {"isomer_shift_mm_per_s": -0.51, "quadrupole_coupling_mm_per_s": -0.2, "Vzz_1e21_V_per_m2": -2.63, "asymmetry": 0.62, "Vzz_axis": "along b"}}, "mean_isomer_shift_mm_per_s": -0.49}, "structure": {"cell": {"a": 3.124, "b": 4.295, "c": 8.537}, "sites": [["Hf", "1a", 0, 0, 0], ["Ru", "1f", 0.5, 0.5, 0], ["Ru", "1h", 0.5, 0.5, 0.5], ["Ru", "2s", 0.5, 0, 0.2609], ["Ga", "1c", 0, 0, 0.5], ["Ga", "2r", 0, 0.5, 0.2516]], "relaxed_in": "r²SCAN", "starting_structure": "a calculated one from the Alexandria database"}, "ground_state": {"method": "r²SCAN", "program": "dft", "energy_above_hull_meV_per_atom": 34, "magnetic_order": "none"}, "notes_on_the_results": {"notes": ["By Löwdin's projections, Ru1's d orbitals hold 7.49 electrons, and dxy + dx²−y² − (dxz + dyz)/2 − dz² is −0.02, with z along the axis of Vzz; Ru2's d orbitals hold 7.50 electrons, and dxy + dx²−y² − (dxz + dyz)/2 − dz² is −0.02, with z along the axis of Vzz; Ru3's d orbitals hold 7.51 electrons, and dxy + dx²−y² − (dxz + dyz)/2 − dz² is −0.02, with z along the axis of Vzz. These counts move charge from anions to cations, so they compare only between sites with like neighbours, and to about 0.03 electron. A positive imbalance makes Vzz more positive, but uneven p orbitals, which aren't counted, often outweigh it."]}, "run_times": {"this_property": ["r²SCAN single point with electric field gradients, 2 runs (8 atoms): 25 s (1,650 k-points) and 30 s (3,458 k-points) on 16 vCPUs.", "r²SCAN single point (8 atoms, 704 k-points): 26 s on 4 vCPUs (AMD EPYC).", "Together these used 16 vCPU-minutes."]}}